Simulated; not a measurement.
{"formula": "Mn2P2O7", "space_group": "C2/m", "property": "dielectric response", "method": {"name": "PBEsol+U (U = 3.9 eV on Mn) perturbation theory, at 0 K, in its magnetic order", "program": "dft", "known_error": "In our tests of PBEsol on magnetic insulators, nearly all with a U, the electronic permittivity was typically 17% above the measured one (17 crystals, whose mean errors ran from 5 to 40%), and the static one typically 15% off, mostly too high, and at worst by about 43% (19, many measured at room temperature)."}, "notes": ["The indices and the reflectance, at normal incidence, hold well below the gap and above the vibrations, and the polarisability is by Clausius and Mossotti's relation. A single permittivity is a mean over directions, and the single index and the reflectance follow from the mean electronic permittivity. The principal indices are listed lowest first, and the birefringence is their spread.", "Tensors have x along a and y in the plane of a and b, and a Born tensor is that of the atom at its site's listed position, with a row for each direction of the field. An element's sites are numbered in the structure's order.", "The listed frequencies are harmonic, at Γ and transverse, with each degenerate set given once. Stability away from Γ wasn't calculated.", "The remaining notes are on the crystal's structure and ground state.", "In our tests on oxides of divalent Mn or Ni, the gap in r²SCAN with a U was mostly too narrow, by up to 1.8 eV.", "r²SCAN+U can choose the wrong magnetic order, or give one to a crystal that really has none."], "structure": {"cell": {"a": 6.646, "b": 8.599, "c": 4.55, "beta": 102.64}, "sites": [["Mn", "4g", 0, 0.3086, 0], ["P", "4i", 0.2167, 0, 0.4089], ["O", "2c", 0, 0, 0.5], ["O", "4i", 0.3733, 0, 0.7078], ["O", "8j", 0.226, 0.1472, 0.2257]], "relaxed_in": "r²SCAN+U (U = 1.7 eV on Mn)", "starting_structure": "a calculated one from the Materials Project"}, "values": {"static_permittivity": 9.8, "electronic_permittivity": 3.17, "ionic_permittivity": 6.62, "refractive_index": 1.78, "principal_refractive_indices": [1.765, 1.78, 1.799], "birefringence": 0.034, "reflectance_below_the_gap": 0.079, "electronic_polarisability_Å3_per_formula_unit": 12.8, "static_permittivity_tensor": [[11.8, 0, -2.03], [0, 8.24, 0], [-2.03, 0, 9.32]], "electronic_permittivity_tensor": [[3.23, 0, 0.03], [0, 3.17, 0], [0.03, 0, 3.13]], "born_charges_e": [{"site": "Mn", "mean": 2.5, "tensor": [[2.55, 0, 0.12], [0, 2.6, 0], [0.14, 0, 2.36]]}, {"site": "P", "mean": 3.91, "tensor": [[4.26, 0, -0.1], [0, 3.59, 0], [-0.17, 0, 3.88]]}, {"site": "O1", "mean": -2.1, "tensor": [[-4.16, 0, 0.9], [0, -0.92, 0], [0.87, 0, -1.23]]}, {"site": "O2", "mean": -1.82, "tensor": [[-1.62, 0, -0.73], [0, -1.48, 0], [-0.6, 0, -2.37]]}, {"site": "O3", "mean": -1.77, "tensor": [[-1.55, -0.07, 0.13], [0.03, -2.12, 0.72], [0.1, 0.75, -1.63]]}], "infrared_active_frequencies_cm-1": [88, 111, 151, 189, 243, 292, 389, 455, 486, 492, 533, 905, 1035, 1045, 1074], "permittivity_that_each_adds": [0.51, 0.38, 2.3, 0.29, 0.96, 0.55, 0.09, 0.01, 0.2, 0.47, 0.08, 0.16, 0.24, 0.24, 0.12], "other_optical_frequencies_cm-1": [116, 165, 167, 188, 272, 323, 358, 367, 377, 500, 527, 682, 1009, 1062, 1071], "highest_polar_longitudinal_frequency_cm-1": 1183}, "measured": ["Measured: refractive index 1.695 (at 589 nm).", "Measured: static permittivity 7.34 (powder, microwave dielectric measurement)."], "ground_state": {"method": "r²SCAN+U", "program": "dft", "energy_above_hull_meV_per_atom": 0, "magnetic_order": "antiferromagnetic"}, "notes_on_the_results": {"notes": ["Perturbation theory here doesn't take r²SCAN+U with spin, so the crystal was relaxed again in PBEsol+U, with a U of 3.9 eV on Mn. These results are for that crystal, and the structure that is given is the one from which it began. The new cell is 0.3% larger, and its gap on the k-mesh is 3.99 eV.", "Of the 6.62 that the ions add to the mean permittivity, 2.30 comes from the vibration at 151 cm⁻¹ (kinetic energy 61% Mn, 28% O and 11% P), 0.96 from that at 243 cm⁻¹ (53% Mn and 37% O) and 0.55 from that at 292 cm⁻¹ (50% O and 41% Mn). The lowest vibration that adds 0.1 or more is at 88 cm⁻¹ (89% O), and adds 0.51. The polar vibrations' mean frequency, weighted by what each adds and taken over inverse squares, is 169 cm⁻¹.", "The lowest optical vibration's kinetic energy is 89% O, and the highest one's 89% O and 11% P.", "The structure's symmetry forbids piezoelectricity."]}, "run_times": {"this_property": ["PBEsol+U single point (22 atoms, 40 k-points, spin-polarised): 20 s on 4 vCPUs (AMD EPYC).", "PBEsol+U single point (22 atoms, 144 k-points, spin-polarised): 8 s on 16 vCPUs (AMD EPYC).", "PBEsol+U relaxation (22 atoms, 40 k-points, spin-polarised, 5 steps): 33 s on 16 vCPUs (AMD EPYC).", "PBEsol+U single point with band energies, 3 runs (22 atoms, 144 k-points, spin-polarised): from 11 s (bands at 47 k-points) to 19 s (bands at 10 k-points) on 16 vCPUs (AMD EPYC), summing to 48 s.", "PBEsol+U DFPT Γ-point phonons, permittivity and Born charges with their ground state (22 atoms, 40 k-points, spin-polarised): 6.3 min on 16 vCPUs (AMD EPYC).", "Together these used 2.1 vCPU-hours."]}}